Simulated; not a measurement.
{"step": "CHCHCHCHC* → CCHCHCHC* + H*", "face": "Ir(111)", "about": "Part of a network of reactions for the thermal atomic layer deposition of Ir on itself. The slab was cut from the crystal at rev-vdW-DF2's lattice (a = 3.859 Å), and is 11.1 Å thick, with its lowest 67% of atoms held. In rev-vdW-DF2's tests of this slab with Cl, CO and an adatom, a finer k-mesh than the energies' moved an energy of adsorption by up to 0.02 eV (1.0%), a wider cell (where the site was the same) by 0.05 eV (2.3%), and more held layers by 0.06 eV (2.9%), where the percentages are of those energies' mean size.", "method": "Plane-wave PAW DFT in our DFT code. rev-vdW-DF2 made the structures and vibrations, from starts that learned potentials proposed, and r²SCAN+rVV10, optB88-vdW and RPBE are single points on those structures. optB88-vdW is close kin to rev-vdW-DF2, so their agreement shows little, and RPBE has no dispersion, so it binds large fragments too weakly. A star marks what is adsorbed. Each fragment is alone in its cell on a clean face, where a film that grows is crowded and rough. Energies are electronic, with no zero-point energy unless they say so. The slab is Ir96, with its lowest 64 atoms held, in a cell of 1.03 nm² by 27.5 Å, with a dipole correction. Its k-mesh is 2×2 shifted for structures and 3×3 shifted for energies, which are extrapolated from a Gaussian smearing of 0.2 eV. Each energy had a search for lower electronic states. rev-vdW-DF2's also tested for a magnet, and the other methods have spin only where it found one. Wavenumbers are with the slab held still, so by the reduced mass the stretch of a bond to one of its atoms is too low, by up to about half where that atom is much the lighter. Reactants and products are each at their lowest found, and apart, from runs that aren't among those timed here. Atoms count as bonded within 1.22 times the sum of their covalent radii plus 0.1 Å, and hollows of different stacking aren't told apart.", "search": "The learned potential PET-MAD began 18 scans and 40 guesses with the bonds half made, and refined the lowest, which it also tried at 24 other places. Another learned potential climbed from 32 copies of the lowest tops. DFT tried 3 of the lowest paths, and a lower one may exist. Moves between sites and conformers are taken to be faster than the step. One calculator jumped between all these structures, which is the likely cause of any warning on its trajectory's energy.", "known_errors": ["Against 15 barriers of small molecules on Ru, Rh, Ir and NiAl, derived from measurements (three are those of functionals that match molecular beams, one of them RPBE), the mean absolute error was 0.41 eV (46% of the mean size) in rev-vdW-DF2, 0.50 (55%) in r²SCAN+rVV10, 0.35 (39%) in optB88-vdW and 0.16 (18%) in RPBE. On average rev-vdW-DF2 put the 7 from the gas 0.56 eV (77%) too low, the 5 splittings on the surface 0.29 eV (31%) too low and the 3 recombinations 0.28 eV (22%) too high. In rev-vdW-DF2, 29 differences between them of over 0.2 eV (0.87 on average) were 58% off, and 86% had the right sign. So rev-vdW-DF2 missed our pass mark (0.2 eV and 25%, with differences under 50% off and 85% right in sign). RPBE met it. Trends between faces are barely tested. No measured case had a halogen, a precursor or a large ligand, or was on Mo or a silicide.", "A random 162 steps were searched again on PET-MAD alone, about three times as hard and from another seed. In rev-vdW-DF2 its top was over 0.1 eV lower (about 14% of a typical barrier) in 24, and that much higher in 11. Only 10 of the lower ones were converged saddles that lead to the products, and those were at most 0.5 eV lower.", "As a test of the program alone, VASP made r²SCAN+rVV10 single points on the same structures for 1099 steps of smaller fragments without spin. Its barriers differed from our DFT code's by a mean 0.004 eV (0.6% of their mean size), and by at most 0.03."], "outcome": "The top is a saddle that was converged on DFT's forces, with a negative curvature along its mode. DFT relaxations from its two sides gave the structures before and after it. Those could stop at 0.05 eV/Å, so either may be a shelf and no true minimum.", "top_above_the_reactants_eV": {"rev-vdW-DF2": 0.52, "r²SCAN+rVV10": 0.49, "optB88-vdW": 0.55, "RPBE": 0.49, "range": "0.06 eV, 12% of their mean size (0.06 eV without RPBE)"}, "reaction_energy_eV": {"rev-vdW-DF2": -0.17, "r²SCAN+rVV10": -0.21, "optB88-vdW": -0.2, "RPBE": -0.25, "range": "0.08 eV, 39% of their mean size (0.04 eV without RPBE)", "signs": "agree"}, "rates": {"about": "By transition-state theory, at kT/h over the highest in free energy of the top and the two sides, with no tunnelling, diffusion or count of equivalent paths. Where two fragments meet, a constant is per site, and is to be multiplied by both coverages. The adsorbate's atoms vibrate harmonically on a rigid slab, with imaginary modes and those under 50 cm⁻¹ raised to that, which understates the entropy of what is loosely bound.", "°C": [200, 300, 400], "forward": {"rev-vdW-DF2_zero_point_change_to_the_top_eV": -0.13, "rev-vdW-DF2_prefactor_over_the_top_at_300_°C_per_s": "2.2e+13", "log10_rate_constant_per_s": {"rev-vdW-DF2": [9.1, 9.9, 10.5], "r²SCAN+rVV10": [9.4, 10.2, 10.7], "optB88-vdW": [8.8, 9.7, 10.3], "RPBE": [9.4, 10.1, 10.7], "range": [0.6, 0.5, 0.4], "range_without_RPBE": [0.6, 0.5, 0.4]}}, "backward": {"rev-vdW-DF2_zero_point_change_to_the_top_eV": 0.0, "rev-vdW-DF2_prefactor_over_the_top_at_300_°C_per_s": "1.7e+12", "log10_rate_constant_per_s": {"rev-vdW-DF2": [4.9, 6.2, 7.1], "r²SCAN+rVV10": [4.9, 6.1, 7.0], "optB88-vdW": [4.3, 5.7, 6.7], "RPBE": [4.3, 5.7, 6.7], "range": [0.6, 0.5, 0.4], "range_without_RPBE": [0.6, 0.5, 0.4]}}}, "in_rev-vdW-DF2": {"apart": {"CHCHCHCHC*": "C to 3 Ir; C to 1 Ir (×3); C to 2 Ir", "CCHCHCHC*": "C to 3 Ir (×2)", "H*": "H to 1 Ir"}, "along_the_path": {"before": {"eV_against_the_top_on_the_structures_mesh": -0.02, "parting_C8–H9_Å": 1.18, "bonded": "C to 3 Ir (×2); C to 1 Ir (×2); H to 1 Ir"}, "top": {"eV_against_the_top_on_the_structures_mesh": 0.0, "parting_C8–H9_Å": 1.32, "bonded": "C to 3 Ir (×2); C to 1 Ir (×2); H to 1 Ir"}, "after": {"eV_against_the_top_on_the_structures_mesh": -0.59, "parting_C8–H9_Å": 2.38, "bonded": "C to 3 Ir (×2); H to 1 Ir"}}, "at_the_top": {"bonds_to_the_slab_Å": {"C1–Ir(s)": [1.98, 2.0, 2.1], "C2–Ir(s)": [2.38], "C6–Ir(s)": [2.37], "C8–Ir(s)": [2.01, 2.09, 2.13], "H9–Ir(s)": [1.74]}, "own_bonds_Å": {"C1–C2": 1.43, "C2–H3": 1.09, "C2–C4": 1.41, "C4–H5": 1.09, "C4–C6": 1.42, "C6–H7": 1.09, "C6–C8": 1.44, "C8–H9": 1.32}, "bader_charge_e": -0.56, "bader_charges_e": {"C1": -0.37, "C2": -0.04, "H3": 0.07, "C4": 0.01, "H5": 0.06, "C6": -0.04, "H7": 0.07, "C8": -0.35, "H9": 0.04}, "work_function_eV": {"clean": 5.75, "with_it": 4.75}, "d_band_centre_of_the_bonded_atoms_when_clean_eV": -2.13, "largest_move_of_a_slab_atom_Å": 0.17, "wavenumbers_cm-1": "209i 128 214 253 296 384 435 508 529 593 641 724 778 839 848 907 998 1116 1189 1195 1329 1410 1418 1791 3063 3070 3088", "structure_Å": "C1 0.00 0.00 1.30; C2 -0.91 -0.40 2.33; H3 -0.73 -1.35 2.84; C4 -1.94 0.44 2.82; H5 -2.59 0.03 3.60; C6 -2.22 1.74 2.36; H7 -2.95 2.33 2.92; C8 -1.39 2.42 1.40; H9 -1.32 3.69 1.78; Ir(s) -1.49 -0.81 0.06; Ir(s) 1.36 -0.78 0.10; Ir(s) -0.01 1.65 0.16; Ir(s) -2.88 1.62 0.10; Ir(s) -1.45 4.03 0.07"}}, "run_times": ["a search for a fragment's poses with the learned potential PET-MAD (105 atoms): 768 s on 16 vCPUs (AMD EPYC).", "a search for a step's saddles with the learned potential PET-MAD (105 atoms): 1,788 s on 16 vCPUs (AMD EPYC).", "rev-vdW-DF2 search for a saddle and its ends in our DFT code, with the learned potential PET-MAD choosing the steps, 2 runs (105 atoms): 840 to 919 s each on 16 vCPUs (AMD EPYC).", "rev-vdW-DF2 relaxation of a slab in our DFT code (96 atoms): 58 s on 16 vCPUs (AMD EPYC).", "rev-vdW-DF2 single point on a slab in our DFT code, with a search for lower electronic states, 3 runs (96 to 105 atoms): 30 to 699 s each on 16 vCPUs (AMD EPYC).", "r²SCAN+rVV10 single point on a slab in our DFT code, with a search for lower electronic states, 2 runs (96 to 105 atoms): 206 to 362 s each on 16 vCPUs (AMD EPYC).", "optB88-vdW single point on a slab in our DFT code, with a search for lower electronic states, 2 runs (96 to 105 atoms): 52 to 85 s each on 16 vCPUs (AMD EPYC).", "RPBE single point on a slab in our DFT code, with a search for lower electronic states, 2 runs (96 to 105 atoms): 39 to 77 s each on 16 vCPUs (AMD EPYC).", "searches for saddles and their ends with a learned potential, and not DFT (105 atoms): 27 s on one shared H100.", "rev-vdW-DF2 force constants of an adsorbate by finite differences in our DFT code, 2 runs (105 atoms): 760 to 802 s each on 16 vCPUs (AMD EPYC)."]}